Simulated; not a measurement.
{"material": "amorphous Ge₄₅Sb₂₅Se₃₀", "family": "selector and phase-change alloys", "design": {"base": "Ge", "second": "Se", "second_percent": 30, "third": "Sb", "third_percent": 25, "fourth": null, "fourth_percent": 0}, "nominal_atomic_percent": {"Ge": 45.0, "Sb": 25.0, "Se": 30.0}, "method": "One cell of this glass, which learned potentials quenched from the melt and DFT then relaxed. One cell's values scatter about the glass's. The melts were cooled under a load, which was chosen to bring six trial glasses near their measured densities. So fast a quench leaves more disorder than a real glass has, and the composition may really crystallise or unmix. VASP then calculated the cells in r²SCAN+rVV10 at one k-point, without spin. A cell counts as relaxed if no force is over 0.15 eV/Å. A learned potential proposes how the ions follow a strain or a field, and directions in which it slides are pinned. That can leave one cell's modulus a fifth too high. The moduli are Voigt's averages, an upper bound. Neighbours are counted within 0.4 Å of the sum of their covalent radii but not across four-membered rings, and their means are over the atoms. The mean bond length averages each kind of bond's median. The formation energy is from the elements' crystals and molecules, whose runs had their own cutoff and k-meshes, with no correction. The electrons' responses are plain r²SCAN's. The spectrum is of independent electrons on a finer mesh, with the empty bands raised by HSE06's shift. Tauc's line is fitted where α is 100,000 to 400,000 per cm. The index is at 1550 nm, from that spectrum alone. The index leaves out the defects' absorption, below the Tauc gap or under 0.25 eV in r²SCAN. A nearly gapless cell's index can be a fifth from the others'.", "check_against_measurements": {"summary": "Against measurements on chalcogenide films and glasses, this method's mean error, and its root-mean-square error in a change, were: density 3% low and 4% (32 cases, and 1 with no value); Young's modulus 14% low and 20% (32 cases); index 7% high and 11% (18 cases); dielectric constant κ 4% high and 24% (8 cases, and 2 with no value); Tauc gap 22% low and 29% (27 cases). Over amorphous materials of all sorts, they were 1% high and 2% for 50 bond lengths, and 1% high and 13% for 53 coordination numbers. Between like materials the Tauc gap did no better than predicting no change. There were too few cases to judge dielectric constant κ. No formation energy or thermal conductivity was compared.", "properties": {"density": {"bar": "met", "least_change_taken_as_resolved": "10%"}, "Young's modulus": {"bar": "missed, with an error in a change of 20%, against a bar of 13% and 44% for predicting no change", "least_change_taken_as_resolved": "22%"}, "refractive index": {"bar": "missed, with an error in a change of 11%, against a bar of 3.5% and 22% for predicting no change", "least_change_taken_as_resolved": "13%"}, "mean bond length": {"bar": "missed, with an error in a change of 2.7% among films, against a bar of 2% and 22% for predicting no change", "least_change_taken_as_resolved": "4%"}, "mean coordination number": {"bar": "missed, with an error in a change of 13% (15% among films), against a bar of 10% and 69% for predicting no change", "least_change_taken_as_resolved": "17%"}}, "failed": {"Tauc gap, between like materials": "an error in a change of 29%, against a bar of 9% and 24% for predicting no change"}}, "atoms_in_the_cell": {"Ge": 44, "Sb": 24, "Se": 29}, "density_g_per_cm3": 5.368, "youngs_modulus_gpa": 37.8, "mean_coordination": 3.134, "mean_bond_length_angstrom": 2.587, "formation_energy_ev_per_atom": 0.006, "refractive_index": 4.534, "bulk_modulus_gpa": 29.672, "shear_modulus_gpa": 14.678, "hse06_gap_between_levels_at_gamma_ev": 0.326, "failures": ["It gave no response to a field. Its gap in r²SCAN is under 0.25 eV, which is too narrow for a finite field."], "structure_from_the_learned_potential": {"cubic_cell_side_angstrom": 13.773, "positions_angstrom": {"Ge": [[10.078, 7.766, 10.908], [11.649, 12.197, 6.267], [3.819, 9.559, 5.65], [0.924, 8.973, 13.282], [10.948, 1.275, 8.596], [9.221, 6.199, 12.737], [13.172, 8.987, 5.531], [12.223, 3.669, 0.916], [12.893, 0.657, 10.033], [4.434, 3.691, 10.408], [7.099, 9.565, 11.469], [0.568, 12.875, 8.795], [11.311, 13.492, 11.665], [8.718, 3.105, 1.911], [8.701, 2.298, 5.83], [12.008, 9.924, 3.469], [11.345, 12.261, 3.787], [3.71, 11.514, 12.388], [10.199, 2.678, 13.768], [3.563, 10.672, 1.008], [4.794, 2.87, 6.955], [2.089, 3.586, 9.646], [7.22, 7.725, 13.133], [12.58, 6.115, 0.791], [6.728, 1.849, 1.236], [4.356, 11.327, 8.497], [6.624, 13.231, 0.73], [0.102, 10.573, 9.623], [9.738, 3.454, 11.411], [10.683, 0.25, 0.275], [6.552, 8.152, 3.386], [13.724, 9.351, 1.792], [5.436, 4.28, 3.892], [4.375, 2.524, 1.611], [8.634, 5.381, 2.994], [0.069, 2.738, 10.932], [4.741, 3.699, 12.877], [12.29, 2.343, 3.082], [1.697, 8.622, 6.437], [1.33, 10.945, 11.806], [12.464, 0.02, 2.113], [5.993, 12.742, 6.132], [0.174, 7.002, 2.644], [1.06, 13.339, 1.287]], "Sb": [[6.394, 2.418, 9.071], [11.8, 6.977, 9.021], [4.722, 5.492, 6.289], [13.695, 6.737, 12.232], [3.49, 0.556, 3.302], [2.458, 5.638, 2.297], [7.913, 4.905, 9.813], [5.356, 13.637, 12.132], [13.529, 3.5, 5.144], [2.253, 2.073, 7.439], [9.624, 5.767, 7.564], [1.877, 5.958, 6.551], [1.866, 6.23, 9.406], [2.022, 4.952, 13.236], [5.785, 1.371, 4.896], [8.936, 11.932, 0.716], [12.378, 6.501, 4.775], [10.046, 8.031, 3.733], [7.285, 10.541, 5.141], [9.257, 8.738, 6.417], [11.674, 9.741, 7.608], [10.311, 11.342, 10.328], [5.221, 12.067, 2.622], [4.853, 6.265, 9.76]], "Se": [[6.336, 5.875, 2.162], [5.252, 6.448, 12.453], [5.637, 9.215, 7.123], [10.762, 3.241, 7.147], [7.003, 2.728, 12.768], [9.888, 1.84, 3.627], [3.632, 11.969, 5.864], [10.53, 7.3, 0.757], [6.803, 9.273, 1.17], [11.982, 4.231, 10.606], [9.393, 1.128, 10.465], [8.957, 12.25, 3.492], [9.828, 13.411, 7.248], [4.77, 9.855, 10.936], [1.546, 11.09, 2.462], [7.699, 4.581, 5.192], [8.225, 8.695, 9.569], [0.016, 13.235, 6.466], [3.521, 1.331, 13.25], [0.419, 2.787, 13.465], [6.369, 12.84, 8.452], [8.041, 11.786, 11.66], [1.99, 9.371, 8.683], [4.097, 8.487, 3.596], [0.06, 12.661, 12.847], [2.765, 0.01, 9.066], [11.175, 9.622, 12.014], [1.634, 3.35, 3.376], [3.074, 8.38, 0.407]]}}, "structure_relaxed_by_dft": {"cubic_cell_side_angstrom": 13.752, "positions_angstrom": {"Ge": [[9.99, 7.762, 10.859], [11.74, 12.305, 6.225], [3.739, 9.519, 5.683], [0.901, 9.032, 13.186], [10.977, 1.348, 8.614], [9.134, 6.116, 12.653], [13.009, 8.937, 5.381], [12.286, 3.67, 0.973], [12.844, 0.587, 10.16], [4.346, 3.462, 10.278], [6.98, 9.474, 11.412], [0.557, 12.762, 8.963], [11.101, 13.495, 11.672], [8.751, 3.206, 1.922], [8.721, 2.247, 5.763], [12.069, 10.099, 3.363], [11.469, 12.427, 3.756], [3.81, 11.414, 12.489], [10.253, 2.663, 0.037], [3.707, 10.532, 1.107], [4.779, 2.872, 6.758], [1.998, 3.455, 9.454], [7.135, 7.642, 13.077], [12.545, 6.093, 0.626], [6.753, 1.912, 1.349], [4.094, 11.502, 8.633], [6.69, 13.268, 0.801], [13.74, 10.444, 9.756], [9.726, 3.52, 11.473], [10.698, 0.244, 0.339], [6.316, 7.964, 3.348], [13.739, 9.393, 1.718], [5.421, 4.199, 3.832], [4.367, 2.54, 1.824], [8.607, 5.545, 2.854], [0.068, 2.706, 10.905], [4.489, 3.372, 12.759], [12.474, 2.549, 3.282], [1.557, 8.663, 6.379], [1.446, 11.021, 11.768], [12.558, 0.251, 2.114], [6.006, 12.636, 6.227], [0.095, 7.039, 2.489], [1.118, 13.281, 1.253]], "Sb": [[6.322, 2.241, 8.905], [11.792, 7.091, 9.002], [5.065, 5.552, 6.21], [13.6, 6.834, 12.043], [3.492, 0.5, 3.4], [2.466, 5.843, 2.156], [7.879, 4.727, 9.704], [5.393, 13.55, 12.174], [0.436, 3.999, 5.601], [2.158, 2.081, 7.119], [9.665, 5.708, 7.544], [2.223, 6.06, 6.629], [1.885, 6.132, 9.458], [2.047, 5.071, 13.074], [5.89, 1.233, 4.848], [9.008, 11.916, 0.914], [12.117, 6.543, 4.48], [10.03, 8.368, 3.524], [7.122, 10.297, 5.203], [9.312, 8.709, 6.299], [11.672, 9.817, 7.507], [10.142, 11.328, 10.398], [5.284, 12.106, 2.693], [4.902, 6.093, 9.822]], "Se": [[6.188, 5.783, 2.022], [5.217, 6.266, 12.464], [5.634, 8.928, 6.987], [10.836, 3.256, 7.068], [6.872, 2.804, 12.832], [9.936, 1.89, 3.599], [3.598, 11.928, 5.967], [10.424, 7.18, 0.702], [6.691, 9.163, 1.143], [11.984, 4.255, 10.535], [9.325, 1.194, 10.437], [9.056, 12.261, 3.581], [9.872, 13.426, 7.27], [4.673, 9.756, 10.916], [1.621, 11.059, 2.481], [7.723, 4.524, 5.064], [8.116, 8.65, 9.494], [0.124, 13.297, 6.609], [3.448, 1.149, 13.312], [0.522, 2.849, 13.4], [6.325, 12.698, 8.574], [7.916, 11.676, 11.757], [1.911, 9.405, 8.622], [3.883, 8.546, 3.53], [0.046, 12.624, 12.86], [2.748, 13.56, 9.423], [10.965, 9.609, 12.141], [1.736, 3.535, 3.376], [3.038, 8.287, 0.301]]}}, "run_times": ["melt and quench on a learned NEP in LAMMPS, and an anneal on PET-MAD-S 1.6, 6 runs (97 to 103 atoms): 904 to 1,262 s each on 4 vCPUs (AMD EPYC, Intel Xeon).", "r²SCAN+rVV10 relaxation in VASP, 6 runs (97 to 103 atoms): 595 to 1,357 s each on 16 vCPUs (AMD EPYC, Intel Xeon).", "a step, with no result, 4 runs: 89 to 140 s each on 16 vCPUs (AMD EPYC).", "r²SCAN+rVV10 elastic constants in VASP, 6 runs (97 to 103 atoms): 767 to 1,281 s each on 16 vCPUs (AMD EPYC, Intel Xeon).", "HSE06 levels in VASP, 4 runs (97 to 103 atoms): 139 to 380 s each on 16 vCPUs (AMD EPYC, Intel Xeon).", "r²SCAN optical spectrum in VASP, 4 runs (97 to 103 atoms): 475 to 732 s each on 16 vCPUs (AMD EPYC, Intel Xeon)."]}